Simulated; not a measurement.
{"series": "B on Ta's site in different crystals", "what_changes": "the host, in order of its band gap", "about": "These values are gathered from the members' own records, and the series may have further members that aren't given here. A pair of members is compared in the methods that have both. The methods disagree on it if two put it in opposite orders, each by more than any stated margin, and it's otherwise too close to tell if one is within that margin. Signs are counted likewise. A percentage is null where the mean size is within the margin. Agreement between methods doesn't show that they're right.", "quantities": [{"quantity": "formation energy from the elements at 0 K, with the Fermi level in mid-gap, in eV", "methods_and_checks": ["The guest comes from its element at 0 K, and any atom that it replaces returns to its own, so no compound limits their chemical potentials. The Fermi level is in the middle of HSE06's gap, and each method has its own lowest charge there. The elements have r²SCAN's structures and magnetic orders in each method, but for weak moments and moves worth under 0.05 eV, and any change that r²SCAN found in a larger supercell is added in each. Unless it's noted otherwise, the r²SCAN and rev-vdW-DF2 values are VASP's, shifted by our DFT code's difference from it on single points in r²SCAN. The HSE06 value comes from the same code and supercells as its levels, with no dispersion forces. The rev-vdW-DF2 value comes from single points in VASP on r²SCAN's structures and spins, at each charge within 0.5 eV of the lowest in r²SCAN. HSE06's and rev-vdW-DF2's formation energies haven't been checked against measurements."], "members": [{"member": "Ta3N5 (Cmcm)", "note": "The charge in mid-gap is +4 in r²SCAN, −2 in rev-vdW-DF2.", "r²SCAN": 4.28, "rev-vdW-DF2": 3.9}, {"member": "SrBi2Ta2O9 (Cmc2_1)", "note": "HSE06's value rests on elemental Ta, and a hybrid is poorly suited to a metal with partly filled d bands.", "r²SCAN": 5.95, "HSE06": 5.78, "rev-vdW-DF2": 5.51}, {"member": "Ta2O5 (C2/c)", "note": "HSE06's value rests on elemental Ta, and a hybrid is poorly suited to a metal with partly filled d bands.", "r²SCAN": 5.3, "HSE06": 5.17, "rev-vdW-DF2": 4.94}, {"member": "LiTaO3 (R3c)", "note": "HSE06's value rests on elemental Ta, and a hybrid is poorly suited to a metal with partly filled d bands.", "r²SCAN": 5.67, "HSE06": 5.57, "rev-vdW-DF2": 5.31}], "agreement": {"margin": 0.1, "all methods": {"on_each_member's_sign": {"agree": 4, "disagree": 0}, "on_each_pair's_order": {"agree": 6, "disagree": 0}}, "rev-vdW-DF2 against r²SCAN": {"on_each_member's_sign": {"agree": 4, "disagree": 0}, "on_each_pair's_order": {"agree": 6, "disagree": 0}, "mean_difference": -0.385, "mean_absolute_difference_as_percent_of_the_mean_size": 7.3, "mean_absolute_difference_in_changes_between_members_as_percent_of_their_mean_size": 4.8}, "HSE06 against r²SCAN": {"on_each_member's_sign": {"agree": 3, "disagree": 0}, "on_each_pair's_order": {"agree": 3, "disagree": 0}, "mean_difference": -0.133, "mean_absolute_difference_as_percent_of_the_mean_size": 2.4, "mean_absolute_difference_in_changes_between_members_as_percent_of_their_mean_size": 10.8}}}]}